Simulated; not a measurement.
{"material": "amorphous SiO₂/largely crystalline HfO₂ with an oxide layer of Sc", "family": "dipole layers between amorphous silica and largely crystalline hafnia", "design": {"dopant": "Sc", "codopant": null, "share": 50}, "added_cations_1e14_per_cm2": {"Sc": 7.26}, "method": "Learned potentials made this structure. NEP89 quenched the two films, and PET-MAD relaxed them, and then, with every mass set to 25 u, melted the middle of the stack at 5000 K, held it at 3200 K for 4.5 ps, cooled it to 1400 K in 9 ps and then to 100 K, and relaxed it. r²SCAN at 500 eV (PAW, Γ point, dipole correction) then relaxed it for up to 12 steps, towards 0.12 eV/Å. Atoms tagged 0 stayed where the potentials put them, and those tagged 2 moved as one body. The undoped stacks' and crystalline oxides' values were calculated beforehand in the DFT code, with the same PAW files. A threshold shift is the vacuum step of a blank, which is the same stack with a layer of HfO₂, less this stack's.", "check_against_measurements": "This method missed its check: for six elements, differences between mean shifts were 0.32 V off, where 0.25 was allowed and predicting no change gives 0.44. That supports a large change's direction, and not its size. The other quantities are unchecked. Measured with Sc alone, in other stacks: −0.05 V for a whole film of its oxide, with fixed charge taken out (Adachi et al., ECS Transactions 11(4), 157, 2007).", "limits": "There is no silicon channel, gate metal or fixed charge, and the layer was put at the interface by hand. The potentials have no explicit long-range electrostatics. PET-MAD's energies favour large dipoles more than r²SCAN's do, so it probably exaggerates differences between layers. The slab's free faces can set its gap. The melt's height is fixed by an assumed volume for each oxide, which the added thickness mostly repeats.", "note": "This is one small glass. Its step scatters from glass to glass by 0.6 to 1.2 V, depending on the layer, so only the mean of many is a prediction. A state's shares are as the DFT code divides it among the atoms, and another division would give other shares.", "zero_of_the_shifts": "The blank only adds HfO₂ to HfO₂, which should shift nothing, yet its vacuum step lies 0.26 ± 0.05 V from that of the stack with no layer, for an unknown cause. So the zero of these shifts is unsure by about that much, and those from the blank were mostly more negative than the measured ones. This layer's mean shift is negative from the blank and positive from the stack with no layer, so the calculation doesn't show which way it moves a threshold.", "threshold_shift_of_all_cells_V": {"mean": -0.062, "standard_error": 0.065, "cells": 127, "mean_from_the_stack_with_no_layer": 0.209}, "r2SCAN": {"vacuum_step_hafnia_less_silica_eV": -0.699, "slab_gap_eV": 4.481, "highest_filled_state_shares": {"O": 0.95, "Si": 0.0, "Hf": 0.04, "Sc": 0.0}, "lowest_empty_state_shares": {"O": 0.36, "Si": 0.01, "Hf": 0.27, "Sc": 0.37}, "threshold_shift_V": -1.304, "largest_force_left_eV_per_angstrom": 0.106, "dopants": {"Sc": {"effective_coordination_number": 4.84, "oxygen_bond_angstrom": 2.071, "share_of_its_oxygens_on_Si": 0.35, "share_of_its_oxygens_on_Hf": 0.62}}, "Si_O_Si_bridges": 44, "oxygens_on_one_Si": 8, "O_O_bonds": 0}, "structure_from_the_learned_potentials": {"cell_angstrom": [10.5, 10.5, 30.0], "elements": "O O Si O Si Si Si O O O O Si O O O O O O O Si O Si O Si O Si Si O O Si O Si O O O O O Si O O Si O Si Si O O Si O O O O Si Si O O O Si O Si O O O O O O O O Si O Si Si O Hf O O Hf O Hf O O Hf O Hf O O O O O Hf Hf O O Hf O O O O Hf O O Hf O O O O O O O Hf Hf O O O O Hf O Hf O Hf Hf O O Hf Hf Hf O O Hf O O Hf O Hf O O O O Hf O Hf O O O O O O Sc Sc O O Sc O O O O Sc O Sc O Sc O Sc Sc O", "tags": "01110001101101101001010101101101101111000100010111111011000110001001110122111111122221211221121121211211112212212122222112221121222221112211212111111111111111111111", "positions_angstrom": [[1.367, 3.552, 9.528], [0.148, 5.448, 11.215], [6.787, 5.03, 10.076], [1.39, 6.015, 13.432], [2.68, 0.043, 7.733], [1.785, 3.06, 8.032], [7.221, 2.867, 6.417], [6.134, 1.437, 15.984], [8.874, 9.451, 11.46], [1.906, 1.447, 7.965], [6.478, 10.29, 12.022], [6.187, 9.504, 13.41], [5.672, 4.278, 9.12], [1.931, 10.472, 14.493], [6.443, 6.765, 15.173], [3.459, 10.0, 9.079], [2.989, 4.542, 14.612], [0.466, 3.497, 7.106], [2.461, 7.602, 9.058], [9.457, 2.666, 14.371], [6.526, 1.433, 6.015], [2.063, 0.451, 16.043], [8.234, 2.994, 7.769], [7.67, 10.382, 10.927], [9.153, 5.465, 7.039], [4.994, 7.027, 11.926], [8.548, 0.017, 15.384], [6.089, 9.77, 7.249], [8.101, 1.42, 10.816], [5.073, 0.298, 15.739], [8.081, 5.749, 9.357], [10.465, 9.242, 11.341], [10.117, 2.97, 11.231], [5.876, 3.805, 6.63], [0.266, 1.882, 13.82], [0.329, 7.859, 12.03], [5.967, 6.127, 10.988], [0.838, 3.992, 10.98], [10.291, 7.312, 8.352], [7.688, 7.738, 7.827], [4.943, 3.433, 7.94], [8.588, 9.962, 16.897], [8.811, 6.591, 8.16], [9.366, 3.856, 6.886], [3.839, 0.305, 6.585], [3.936, 8.022, 11.162], [5.399, 0.698, 6.982], [2.187, 4.031, 11.965], [8.4, 2.782, 13.136], [5.839, 7.983, 12.923], [3.629, 0.999, 16.059], [0.002, 6.387, 12.56], [8.526, 2.806, 11.529], [5.242, 8.067, 9.039], [7.504, 3.943, 11.023], [9.898, 4.089, 14.962], [3.756, 8.474, 9.611], [8.5, 3.417, 5.497], [6.584, 8.789, 8.417], [4.082, 5.943, 12.806], [8.437, 7.29, 16.546], [1.533, 9.385, 7.436], [3.312, 3.668, 7.73], [7.314, 9.8, 9.466], [7.401, 9.716, 14.502], [0.505, 9.265, 9.829], [5.182, 1.82, 8.172], [0.558, 0.3, 13.738], [9.914, 9.999, 14.605], [2.704, 5.081, 13.104], [1.046, 8.33, 8.615], [0.683, 10.41, 12.187], [8.425, 9.541, 22.969], [4.927, 0.477, 24.496], [6.516, 6.44, 18.508], [4.969, 10.433, 19.12], [3.312, 9.019, 18.862], [4.871, 5.112, 19.031], [8.427, 9.231, 20.786], [6.708, 9.007, 18.8], [10.178, 2.497, 20.39], [10.172, 5.409, 22.687], [1.42, 4.29, 22.973], [3.175, 0.153, 22.684], [3.173, 5.4, 22.678], [10.158, 9.033, 18.822], [10.175, 0.158, 22.676], [4.895, 6.662, 20.474], [1.327, 5.123, 19.122], [6.674, 6.876, 24.069], [1.422, 0.475, 24.497], [1.36, 6.65, 20.61], [6.434, 7.787, 16.905], [1.42, 2.917, 24.447], [6.608, 3.851, 18.846], [1.173, 7.072, 16.28], [4.919, 2.919, 24.451], [8.463, 5.115, 18.926], [3.172, 2.875, 22.491], [10.197, 6.431, 18.647], [6.697, 2.541, 20.403], [8.422, 5.729, 24.503], [1.667, 4.466, 17.151], [1.408, 3.967, 20.842], [1.435, 9.197, 20.788], [1.468, 1.432, 20.594], [10.173, 8.132, 22.49], [6.673, 8.13, 22.486], [6.645, 7.761, 20.377], [10.174, 6.879, 24.075], [4.924, 5.727, 24.492], [4.978, 9.241, 20.809], [10.175, 2.882, 22.489], [8.354, 3.978, 20.782], [3.174, 6.874, 24.066], [3.174, 8.126, 22.482], [10.175, 1.625, 24.071], [6.675, 0.158, 22.679], [6.675, 1.623, 24.074], [3.193, 2.46, 20.464], [8.403, 1.421, 20.62], [8.425, 0.475, 24.497], [1.424, 9.54, 22.968], [3.174, 1.624, 24.075], [10.146, 7.766, 20.385], [4.94, 3.995, 20.799], [8.423, 8.171, 24.442], [3.108, 7.762, 20.423], [4.923, 8.168, 24.44], [8.426, 2.917, 24.444], [4.923, 4.286, 22.972], [6.675, 5.405, 22.681], [8.424, 4.292, 22.974], [1.374, 1.793, 16.552], [5.203, 9.59, 16.848], [8.363, 6.672, 20.407], [1.426, 8.169, 24.441], [4.925, 9.54, 22.968], [4.95, 1.394, 20.626], [8.453, 10.474, 19.089], [1.426, 5.728, 24.498], [10.155, 1.058, 18.889], [6.669, 2.878, 22.493], [3.014, 6.407, 18.737], [6.557, 4.249, 14.983], [4.774, 4.143, 16.988], [1.403, 10.483, 19.12], [10.101, 8.164, 16.997], [3.297, 1.194, 18.711], [4.949, 10.143, 14.238], [6.691, 3.228, 16.681], [4.511, 6.952, 16.621], [6.69, 1.09, 18.794], [8.206, 4.611, 17.0], [8.673, 1.66, 15.412], [2.963, 2.897, 17.16], [1.678, 9.679, 16.986], [1.054, 5.198, 15.501], [9.269, 6.266, 13.539], [4.959, 5.368, 15.294], [3.155, 3.829, 18.998], [8.124, 5.618, 15.17], [2.877, 7.833, 17.194], [10.134, 3.896, 18.955]]}, "structure_after_r2SCAN": {"cell_angstrom": [10.5, 10.5, 30.0], "elements": "O O Si O Si Si Si O O O O Si O O O O O O O Si O Si O Si O Si Si O O Si O Si O O O O O Si O O Si O Si Si O O Si O O O O Si Si O O O Si O Si O O O O O O O O Si O Si Si O Hf O O Hf O Hf O O Hf O Hf O O O O O Hf Hf O O Hf O O O O Hf O O Hf O O O O O O O Hf Hf O O O O Hf O Hf O Hf Hf O O Hf Hf Hf O O Hf O O Hf O Hf O O O O Hf O Hf O O O O O O Sc Sc O O Sc O O O O Sc O Sc O Sc O Sc Sc O", "tags": "01110001101101101001010101101101101111000100010111111011000110001001110122111111122221211221121121211211112212212122222112221121222221112211212111111111111111111111", "positions_angstrom": [[1.367, 3.552, 9.528], [0.066, 5.278, 11.254], [6.808, 4.999, 10.074], [1.371, 5.893, 13.415], [2.68, 0.043, 7.733], [1.785, 3.06, 8.032], [7.221, 2.867, 6.417], [6.252, 0.963, 16.04], [8.898, 9.514, 11.474], [1.906, 1.447, 7.965], [6.438, 10.133, 12.021], [6.22, 9.293, 13.395], [5.672, 4.278, 9.12], [1.993, 10.164, 14.534], [6.454, 6.357, 15.174], [3.459, 10.0, 9.079], [3.014, 4.363, 14.519], [0.466, 3.497, 7.106], [2.461, 7.602, 9.058], [9.478, 2.41, 14.35], [6.526, 1.433, 6.015], [2.135, 0.015, 16.115], [8.234, 2.994, 7.769], [7.628, 10.345, 10.944], [9.153, 5.465, 7.039], [4.964, 6.937, 11.887], [8.544, -0.228, 15.385], [6.089, 9.77, 7.249], [7.937, 1.406, 10.802], [5.141, -0.131, 15.826], [8.081, 5.749, 9.357], [10.455, 9.144, 11.34], [10.095, 2.794, 11.173], [5.876, 3.805, 6.63], [0.292, 1.619, 13.832], [0.161, 7.686, 11.941], [5.958, 6.081, 10.943], [0.795, 3.858, 10.99], [10.291, 7.312, 8.352], [7.688, 7.738, 7.827], [4.943, 3.433, 7.94], [8.599, 9.645, 16.868], [8.811, 6.591, 8.16], [9.366, 3.856, 6.886], [3.839, 0.305, 6.585], [3.952, 8.011, 11.157], [5.399, 0.698, 6.982], [2.128, 3.875, 11.971], [8.436, 2.619, 13.121], [5.873, 7.778, 12.918], [3.702, 0.572, 16.156], [-0.048, 6.234, 12.583], [8.504, 2.728, 11.517], [5.242, 8.067, 9.039], [7.542, 3.935, 11.04], [9.928, 3.824, 14.946], [3.756, 8.474, 9.611], [8.5, 3.417, 5.497], [6.584, 8.789, 8.417], [4.005, 5.832, 12.654], [8.436, 6.927, 16.585], [1.533, 9.385, 7.436], [3.312, 3.668, 7.73], [7.314, 9.8, 9.466], [7.493, 9.486, 14.398], [0.505, 9.265, 9.829], [5.182, 1.82, 8.172], [0.624, 0.041, 13.802], [9.974, 9.746, 14.684], [2.678, 4.965, 13.05], [1.046, 8.33, 8.615], [0.793, 10.162, 12.254], [8.457, 8.757, 22.984], [4.959, -0.308, 24.511], [6.377, 5.875, 18.465], [4.991, 9.783, 19.178], [3.316, 8.36, 18.886], [4.913, 4.456, 19.078], [8.482, 8.49, 20.791], [6.765, 8.378, 18.822], [10.225, 1.772, 20.407], [10.204, 4.625, 22.702], [1.452, 3.506, 22.988], [3.207, -0.631, 22.699], [3.205, 4.616, 22.693], [10.154, 8.316, 18.734], [10.207, -0.626, 22.691], [4.932, 5.925, 20.558], [1.376, 4.45, 19.17], [6.707, 6.092, 24.084], [1.455, -0.309, 24.512], [1.429, 5.935, 20.647], [6.399, 7.285, 16.958], [1.452, 2.133, 24.462], [6.657, 3.214, 18.841], [1.072, 6.667, 16.292], [4.952, 2.134, 24.466], [8.584, 4.399, 18.971], [3.204, 2.09, 22.506], [10.252, 5.659, 18.791], [6.725, 1.855, 20.406], [8.454, 4.944, 24.518], [1.746, 4.035, 17.1], [1.458, 3.226, 20.85], [1.429, 8.455, 20.781], [1.51, 0.702, 20.649], [10.205, 7.347, 22.505], [6.706, 7.346, 22.501], [6.662, 7.064, 20.375], [10.206, 6.095, 24.09], [4.956, 4.943, 24.507], [5.002, 8.502, 20.814], [10.207, 2.098, 22.504], [8.417, 3.232, 20.792], [3.207, 6.089, 24.081], [3.206, 7.342, 22.497], [10.208, 0.841, 24.086], [6.708, -0.627, 22.694], [6.707, 0.839, 24.089], [3.224, 1.756, 20.465], [8.436, 0.701, 20.652], [8.457, -0.309, 24.512], [1.456, 8.756, 22.983], [3.206, 0.839, 24.09], [10.18, 7.064, 20.354], [4.978, 3.254, 20.803], [8.456, 7.386, 24.458], [3.157, 7.053, 20.438], [4.955, 7.384, 24.455], [8.458, 2.133, 24.46], [4.956, 3.501, 22.987], [6.707, 4.62, 22.696], [8.456, 3.508, 22.99], [1.422, 1.347, 16.604], [5.278, 9.139, 16.894], [8.344, 5.952, 20.376], [1.458, 7.385, 24.456], [4.957, 8.755, 22.983], [4.984, 0.682, 20.686], [8.472, 9.809, 19.137], [1.458, 4.944, 24.513], [10.209, 0.342, 18.93], [6.701, 2.094, 22.509], [3.083, 5.75, 18.747], [6.609, 3.854, 14.969], [4.806, 3.682, 16.956], [1.47, 9.797, 19.174], [10.071, 7.978, 16.76], [3.321, 0.484, 18.78], [4.989, 9.821, 14.294], [6.748, 2.813, 16.638], [4.436, 6.55, 16.516], [6.708, 0.431, 18.855], [8.242, 4.17, 17.011], [8.679, 1.413, 15.381], [3.015, 2.48, 17.111], [1.726, 9.203, 16.977], [1.097, 4.858, 15.496], [9.258, 6.07, 13.598], [4.981, 4.958, 15.288], [3.194, 3.159, 18.99], [8.154, 5.277, 15.203], [2.81, 7.249, 17.24], [10.21, 3.144, 18.931]]}, "run_times": ["melt and quench of 2 cells with the learned potential PET-MAD, 64 runs (164 atoms): 3,988 to 5,623 s each on 4 vCPUs (AMD EPYC).", "r²SCAN relaxation, 127 runs (164 atoms): 100 to 1,087 s each on 16 vCPUs (AMD EPYC, Intel Xeon).", "HSE06 single point, 4 runs (164 atoms): 388 to 533 s each on 16 vCPUs (AMD EPYC)."]}